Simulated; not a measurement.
{"formula": "La6GeSb2Te3", "space_group": "C2/m", "property": "Mössbauer parameters", "of": {"nucleus": "121Sb"}, "method": {"name": "r²SCAN+rVV10", "program": "dft", "known_error": "In our tests its isomer shifts missed 16 measured ones by 0.5 mm/s on average, and its quadrupole couplings missed 83 measured ones of various elements, three of them Sb's, by 10% in the median."}, "notes": ["The parameters are for atoms at rest. Velocities are for the γ ray of 37.13 keV. The coupling is eQVzz, for the ground level's tabulated quadrupole moment Q of −543 mb (Stone, IAEA, INDC(NDS)-0833, 2021).", "The isomer shift is against InSb, from the density at the nucleus by a straight line that is fitted to the measured shifts of 16 sites. In our tests that line put InSb itself at +0.47 mm/s, and not at zero. How well it ranks similar crystals hasn't been tested.", "Spin–orbit coupling is left out, which can move the gradients at and beside Sb and Te. In our tests it moved some heavy elements' by next to nothing, and Bi's in Bi₂Se₃ by over half."], "structure": {"cell": {"a": 19.929, "b": 4.557, "c": 9.164, "beta": 103.42}, "sites": [["La", "4i", 0.1579, 0, 0.0833], ["La", "4i", 0.1678, 0, 0.579], ["La", "4i", 0.4995, 0, 0.7703], ["Ge", "2a", 0, 0, 0], ["Sb", "4i", 0.3336, 0, 0.6663], ["Te", "2c", 0, 0, 0.5], ["Te", "4i", 0.3307, 0, 0.1657]], "relaxed_in": "r²SCAN+rVV10", "starting_structure": "a calculated one from the Alexandria database"}, "values": {"sites": {"Sb": {"isomer_shift_mm_per_s": 1.18, "quadrupole_coupling_mm_per_s": -0.78, "Vzz_1e21_V_per_m2": 1.77, "asymmetry": 0.17, "Vzz_axis": "at 55° to its shortest bond (to La)"}}}, "ground_state": {"method": "r²SCAN+rVV10", "program": "dft", "energy_above_hull_meV_per_atom": 6, "magnetic_order": "none"}, "notes_on_the_results": {"notes": ["By Löwdin's projections, Sb's valence shell holds 1.52 s and 3.89 p electrons, of which the p orbital along the axis of Vzz holds 1.31 electrons, and the two across it 1.29 each on average. These counts move charge from anions to cations, so they compare only between sites with like neighbours, and to about 0.03 electron. In our tests an imbalance of under 0.2 electron followed the gradient poorly. In a few test crystals an s electron was worth about −19 mm/s of shift, and a p electron +1."]}, "run_times": {"this_property": ["r²SCAN+rVV10 single point with electric field gradients, 2 runs (12 atoms): 25 s (240 k-points) and 37 s (525 k-points) on 16 vCPUs (AMD EPYC).", "r²SCAN+rVV10 single point (12 atoms, 240 k-points): 33 s on 16 vCPUs (AMD EPYC).", "Together these used 25 vCPU-minutes."]}}